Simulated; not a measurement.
{"formula": "C2H8N10O4", "space_group": "P2_1/c", "property": "relaxed structure and formation energy", "method": {"name": "r²SCAN+rVV10", "program": "dft", "known_error": "On molecular and organic crystals with hydrogen in our tests, none with a Hubbard U, it put 14 formation energies 0.1 eV per atom below their measured enthalpies, and made volumes 5% too small, on average. Its competing phases and elements may have used any of our builds. Put on one zero, their energies agreed within 0.13 meV per atom in nine of ten, but about one magnetic run in fifty ended in another state."}, "notes": ["The hull is built from a list of measured and predicted phases of these elements, in the same method. Most of those were relaxed by a learned potential and then loosely by DFT, which in a few left the potential's cell as it was.", "The formation energy leaves out zero-point energy, which matters with so much hydrogen, and in our tests those of compounds rich in N–H bonds lay 0.06 to 0.19 eV per atom below their measured enthalpies.", "The cohesive energy is relative to free atoms, and not to free molecules.", "An organic compound can lie far above the hull and still keep, since its bonds change only over high barriers.", "The groups are judged by their atoms' distances, and leave out bonds to metals.", "A label such as H1 counts that element's sites, in the structure's order.", "The formation energy is relative to graphite, H₂ molecules, O₂ molecules and N₂ molecules.", "Our list of phases has no other structure of this formula, so none was compared.", "In a crystal of molecules, the gap in r²SCAN+rVV10 was typically 35 to 45% narrower than by G₀W₀ in our tests."], "structure": {"cell": {"a": 5.509, "b": 11.305, "c": 6.35, "beta": 95.93}, "sites": [["C", "4e", 0.1028, 0.0331, 0.4735], ["H", "4e", 0.0327, 0.1624, 0.8732], ["H", "4e", 0.1971, 0.5645, 0.4534], ["H", "4e", 0.2758, 0.6939, 0.3475], ["H", "4e", 0.4399, 0.6397, 0.5654], ["O", "4e", 0.1153, 0.7135, 0.6094], ["O", "4e", 0.2648, 0.0926, 0.8231], ["N", "4e", 0.1738, 0.0522, 0.2819], ["N", "4e", 0.2624, 0.0879, 0.6166], ["N", "4e", 0.2655, 0.6482, 0.486], ["N", "4e", 0.3768, 0.1176, 0.3133], ["N", "4e", 0.4333, 0.1399, 0.5143]], "relaxed_in": "r²SCAN+rVV10", "before_relaxation": {"source": "a measured one from the Crystallography Open Database", "space_group": "P2_1/c", "cell": {"a": 5.426, "b": 11.66, "c": 6.501, "beta": 95.26}, "sites": [["C", "4e", 0.1039, 0.0342, 0.4744], ["H", "4e", 0.014, 0.162, 0.87], ["H", "4e", 0.198, 0.583, 0.44], ["H", "4e", 0.306, 0.69, 0.386], ["H", "4e", 0.408, 0.6336, 0.567], ["O", "4e", 0.1089, 0.7112, 0.608], ["O", "4e", 0.2683, 0.0865, 0.8171], ["N", "4e", 0.1711, 0.0569, 0.2867], ["N", "4e", 0.2622, 0.086, 0.6141], ["N", "4e", 0.2641, 0.6478, 0.4882], ["N", "4e", 0.3757, 0.1229, 0.3176], ["N", "4e", 0.4331, 0.1411, 0.5143]]}}, "values": {"formation_energy_eV_per_atom": -0.09, "energy_above_hull_meV_per_atom": 495, "cohesive_energy_eV_per_atom": 3.98, "band_gap_eV": 3.83, "gap_is_direct": false, "least_direct_gap_eV": 3.86, "density_g_per_cm3": 1.99, "volume_Å3_per_atom": 8.2, "magnetic_order": "none", "covalent_groups_of_non_metals_per_formula_unit": {"C2N8O2": 1, "H4NO": 2}, "dimensions_of_bonding": 0, "is_polar": false, "nearest_neighbours_Å": {"H–O": 1.01, "H–N": 1.03, "N–N": 1.31, "O–N": 1.31, "C–N": 1.33}, "neighbours": {"C": "2 N at 1.33 and 1.35 Å and 1 C at 1.43 Å", "H1": "1 O at 1.01 Å, facing 1 O at 1.56 Å (O–H···O 173°)", "H2": "1 N at 1.03 Å, facing 1 O at 2.01 Å (N–H···O 144°)", "H3 and H4": "1 N at 1.03 to 1.04 Å, facing 1 O at 1.79 to 1.97 Å (N–H···O 150 to 167°)", "O1": "1 H at 1.01 Å and 1 N at 1.41 Å", "O2": "1 N at 1.31 Å", "N1": "1 C at 1.33 Å and 1 N at 1.34 Å (C–N–N 106°)", "N2": "1 O at 1.31 Å, 1 N at 1.33 Å and 1 C at 1.35 Å", "N3": "3 H (2 at 1.03 and 1 at 1.04 Å) and 1 O at 1.41 Å", "N4 and N5": "2 N at 1.31 to 1.34 Å (106 to 111° apart)"}, "lowest_mixture_of_other_formulas": [{"formula": "NH4HCO3", "space_group": "Pccn", "share_of_atoms": 0.417, "formation_energy_eV_per_atom": -0.965, "structure_is_from": "the Materials Project"}, {"formula": "N2", "space_group": "P4_2/mnm", "share_of_atoms": 0.333, "formation_energy_eV_per_atom": -0.047, "structure_is_from": "the Materials Project"}, {"formula": "NH4CH2O2N", "space_group": "Ibam", "share_of_atoms": 0.229, "formation_energy_eV_per_atom": -0.731, "structure_is_from": "the Materials Project"}, {"formula": "C", "share_of_atoms": 0.021}], "energy_above_that_mixture_meV_per_atom": 495}, "measured": ["Measured at 173 K: a = 5.426 Å, b = 11.660 Å, c = 6.501 Å and β = 95.26° (Fischer et al., Journal of Materials Chemistry, 2012; COD 7215083). The relaxed volume is 4.0% smaller. In the measured cell, the relaxed fractional coordinates put every atom but H within 0.09 Å of its measured place, and every H within 0.29 Å. A measured place of H is often rough, above all where it was found with X-rays, which hardly see H and put it too near the atom that it is bonded to.", "Measured: volume 8.71 Å³/atom (298 K, diffraction).", "Measured: volume 8.53 Å³/atom (173 K, diffraction)."], "notes_on_the_results": {"notes": ["DFT reaches this structure both by itself and after a learned potential has taken the relaxation's first steps. No distortion of lower symmetry was looked for, except any that an order of spins or orbitals brings, so the crystal may be unstable against one.", "The strongest bonds, judged by their lengths, form separate C₂O₂N₈ and NH₃OH groups, and the shortest contact between those is H–O at 1.56 Å. Between atoms other than H it is O–O at 2.57 Å.", "The relaxed crystal is itself among the listed phases, and the Materials Project or the COD lists a sample in its space group.", "No moments survive from a start with parallel spins.", "The band gap is indirect, from a point near k = (0.07, 0, 0.35) to a point near k = (0.5, 0, −0.33). The least direct gap lies at the zone-boundary point k = (0.5, 0, 0). Here k is in the reciprocal axes of the conventional cell."]}, "run_times": {"relaxation_and_ground_state": ["The learned potential PET-MAD, first guess at the structure, which DFT may not use (48 atoms): 26 s on 4 vCPUs (AMD EPYC).", "r²SCAN+rVV10 single point, 2 runs (48 atoms, 24 k-points, spin-polarised): 9 s each on 16 vCPUs (AMD EPYC).", "r²SCAN+rVV10 relaxation, 4 runs (48 atoms): from 14 s (108 k-points, 2 steps) to 24 s (24 k-points, 14 steps) on 16 vCPUs (AMD EPYC), summing to 73 s.", "r²SCAN+rVV10 single point with band energies, 3 runs (48 atoms, 24 k-points): from 8 s (bands at 10 k-points) to 17 s (bands at 78 k-points) on 16 vCPUs (AMD EPYC), summing to 34 s.", "Together these used 35 vCPU-minutes."]}}